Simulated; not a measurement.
{"formula": "BaNdNpO6", "space_group": "P-31c", "property": "effective masses", "method": {"name": "r²SCAN without spin–orbit coupling or phonons, as the bare bands' conductivity masses, averaged over each edge's carriers at 300 K", "program": "Our DFT code and BoltzTraP2 26.3.1"}, "notes": ["A carrier's mass is the harmonic mean over directions.", "The distance to the next band is the least at one k-point, among the states within 0.1 eV of the edge.", "A density-of-states mass gives the effective density of states at 300 K, and can lie under the conductivity mass where a band isn't parabolic.", "Real 4f levels, which are left out, can lie within the gap, and then take the place of a band edge.", "Values are capped at 50 mₑ. A heavier mass is only rough, and the interpolation's noise can make it far too light.", "In reality an actinide's 5f bands are much changed by spin–orbit coupling and by correlation, which are left out, so the figures for any edge that is made of them are only a rough guide.", "The remaining notes are on the crystal's structure and ground state.", "Nd is calculated as trivalent, with its 4f electrons held in the core, so their moment and levels are left out. Its PAW file is pslibrary's, regenerated with an added f projector that was set by agreement with VASP.", "Where empty 5f levels set the gap, that in r²SCAN can be far narrower than a hybrid functional's, and we haven't tested it against measurement.", "With spin–orbit coupling a gap in r²SCAN is usually too narrow, so it needn't be nearer the real one than the gap without.", "The ground state's values with spin–orbit coupling are our DFT code's without it, plus the changes that VASP finds in r²SCAN, since our DFT code can't add it with our PAW files that hold 4f electrons in the core."], "caution": "Some of these results are doubtful; see the notes after them.", "values": {"electron_mass_mₑ": "over 50", "electron_masses_by_direction_mₑ": {"in the ab plane": "over 50", "along c": "over 50"}, "electron_density_of_states_mass_mₑ": 40, "effective_density_of_conduction_states_at_300_K_per_cm3": 6.4e+21, "conduction_bottom_at": "Γ", "distance_to_the_next_conduction_band_eV": 0.0, "hole_mass_mₑ": 4.7, "hole_masses_by_direction_mₑ": {"in the ab plane": 9.7, "along c": 2.3}, "hole_density_of_states_mass_mₑ": 8.7, "effective_density_of_valence_states_at_300_K_per_cm3": 6.4e+20, "valence_top_at": "M", "distance_to_the_next_valence_band_eV": 0.06}, "structure": {"cell": {"a": 6.025, "c": 10.457}, "sites": [["Ba", "2b", 0, 0, 0], ["Nd", "2c", "1/3", "2/3", 0.25], ["Np", "2d", "2/3", "1/3", 0.25], ["O", "12i", 0.0425, 0.3955, 0.6457]], "relaxed_in": "r²SCAN", "starting_structure": "a calculated one from the Alexandria database"}, "ground_state": {"method": "r²SCAN", "program": "our DFT code", "energy_above_hull_meV_per_atom": 105, "magnetic_order_without_4f_moments": "none"}, "notes_on_the_results": {"notes": ["Electrons, whose edge lies at Γ: 1000 mₑ in the ab plane and 450 along c, with a harmonic mean of 710. Their density-of-states mass, with all bands and valleys, is 40.3 mₑ. At the edge's own wavevector, the next band lies 0.03 eV higher. Among the states within 0.1 eV of the edge, that vertical distance falls to zero.", "The gap of these bands, 1.51 eV, is well under HSE06's with spin–orbit coupling, 2.84, so their edges may be other states than the real ones, or have other shapes.", "The remaining notes are on the crystal's structure and ground state.", "The ground state's band edges weren't searched for again with spin–orbit coupling, so its gap with that may be too wide."], "on_the_method": {"known_error": "We have no test on bands as narrow as its electrons' and holes', whose masses depend strongly on the functional, and whose real carriers often hop as small polarons."}}, "run_times": {"this_property": ["Our DFT code, r²SCAN single point with band energies (18 atoms, 48 k-points, bands at 28 k-points): 25 s on 4 vCPUs (Intel Xeon).", "Our DFT code, r²SCAN single point with band energies, 4 runs (18 atoms, 48 k-points): from 19 s (bands at 162 k-points) to 58 s (bands at 320 k-points) on 16 vCPUs (Intel Xeon), summing to 2.6 min.", "BoltzTraP2, band interpolation and Boltzmann transport (18 atoms, 10 bands, 322 irreducible k-points): 5 s on 4 vCPUs (AMD EPYC).", "Together these used 44 vCPU-minutes."]}}